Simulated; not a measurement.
{"formula": "U2Fe3Ge", "space_group": "P6_3/mmc", "property": "surface energy and work function", "of": {"face": "(1 0 -1 0)", "termination": "half a plane of Ge, with 2 Fe at 0.77 Å beneath it as cut"}, "method": {"name": "r²SCAN on a slab", "program": "dft", "known_error": "In our r²SCAN tests on four faces of Fe and Ni, work functions were 0.25 to 1.0 eV too low, and Fe's mean surface energy matched measurement; other magnets' are untested."}, "notes": ["The slab was started in the crystal's magnetic order, and no other was tried at the face.", "Its f electrons can settle in other orbitals than the crystal's, which isn't checked directly. In our tests that moved a metal's surface energy by about 0.1 J/m², and made an oxide's far too high.", "The surface stress is rough: in our test on one face of a metal, it went from 0.8 to 1.9 N/m with the mesh and the thickness.", "The moments are sizes, for each element's outermost atoms, however deep those lie. Each is within a sphere whose radius is about 0.4 of its atom's shortest bond, so a change in that bond at the face changes the value by that alone.", "The cut leaves half of one plane on each side, and a face that ends in a whole plane can have very different values.", "The slab is bare and stoichiometric. A learned potential (PET-OMat) chose its cut and starting positions, from which r²SCAN relaxed it, with its middle held. A reconstruction may have been missed, and no other thickness was tried.", "The values leave out spin–orbit coupling.", "The remaining notes are on the crystal's structure and ground state.", "r²SCAN puts the magnetic metals Cr, Fe and Co too low in energy beside many of their compounds, so one that has been made can seem unstable, most of all where that element is among its competing phases.", "A partly filled 5f shell has several states in r²SCAN, and a calculation can end in one that is up to 0.1 eV per atom above the lowest, with another gap and another ranking of the magnetic orders. In our tests, r²SCAN's volumes for metals with moments on uranium ran from 4% too small to 7% too large.", "DFT can miss strong correlation in the 5f bands of uranium, so the real states at the Fermi level may be quite different.", "r²SCAN can give a metal moments that are too large, or that the real one lacks, and can choose the wrong order."], "caution": "The crystal's structure or ground state is in some doubt; see the notes after the results.", "values": {"surface_energy_J_per_m2": 1.83, "work_function_eV": 4.39, "tensile_surface_stress_averaged_over_directions_N_per_m": 0.1, "outer_atoms_move_out_from_slab_middle_A": {"Ge": -0.08}, "moment_within_spheres_of_topmost_atoms_μB": {"Fe": 2.55, "U": 2.4}, "their_moment_within_spheres_in_the_crystal_μB": {"Fe": 2.33, "U": 1.77}}, "structure": {"cell": {"a": 5.193, "c": 8.04}, "sites": [["U", "4f", "1/3", "2/3", 0.0836], ["Fe", "6h", 0.8282, 0.6564, 0.25], ["Ge", "2a", 0, 0, 0]], "relaxed_in": "r²SCAN", "starting_structure": "a calculated one from the Materials Project", "slab": {"atoms": 36, "thickness_A": 13.5, "surface_cell": {"a": 5.19, "b": 8.04, "gamma": 90.0}}}, "ground_state": {"method": "r²SCAN", "program": "dft", "energy_above_hull_meV_per_atom": 11, "magnetic_order": "ferrimagnetic"}, "notes_on_the_results": {"notes": ["The cut breaks 19.2 U–Fe (2.92 Å), 14.4 Fe–Ge (2.54 Å), 14.4 U–Ge (3.07 Å), 9.6 Fe–Fe (2.68 Å) and 4.8 U–U (3.29 Å) bonds per nm², for the two new faces together.", "Another cut of this face gives 1.86 J/m², as the mean of its two sides.", "The remaining notes are on the crystal's structure and ground state.", "The ground state's moments on uranium are the spins alone, without the orbital moments that spin–orbit coupling brings. The real moments on uranium, and their order, may be quite different, and in many such metals they vanish."]}, "run_times": {"this_property": ["The learned potential PET-OMat, first guess at the structure, which DFT may not use (12 atoms): 9 s on 4 vCPUs (Intel Xeon).", "The learned potential PET-OMat, screening and relaxations of candidate slabs, 3 runs (at most 96 atoms): from 3.9 min (1 face) to 12 min (12 faces) on 16 vCPUs (AMD EPYC), summing to 21 min.", "r²SCAN relaxation in a fixed cell, 5 runs (spin-polarised, cell with vacuum): from 91 s (24 atoms, 49 k-points, 7 steps) to 69 min (72 atoms, 16 k-points, 15 steps) on 16 vCPUs (Intel Xeon), summing to 1.7 h.", "r²SCAN relaxation in a fixed cell (72 atoms, 16 k-points, spin-polarised, cell with vacuum, 17 steps): 80 s on one H100 GPU.", "r²SCAN relaxation in a fixed cell (72 atoms, 16 k-points, spin-polarised, cell with vacuum, 21 steps): 59 min on 32 vCPUs (Intel Xeon).", "r²SCAN single point, 2 runs (spin-polarised): 1.7 min (12 atoms, 1,089 k-points) and 11 min (24 atoms, 121 k-points, cell with vacuum) on 4 vCPUs (Intel Xeon).", "r²SCAN single point, 6 runs (spin-polarised): from 83 s (12 atoms, 1,155 k-points) to 30 min (72 atoms, 36 k-points, cell with vacuum) on 16 vCPUs, summing to 57 min.", "r²SCAN single point, 2 runs (spin-polarised): 13 s (24 atoms, 612 k-points) and 31 s (72 atoms, 36 k-points, cell with vacuum) on one H100 GPU.", "r²SCAN single point (72 atoms, 36 k-points, spin-polarised, cell with vacuum): 17 min on 32 vCPUs (Intel Xeon).", "Together these used 90 vCPU-hours and 2.1 min of an H100.", "These runs were for 7 cuts of its faces together."]}}